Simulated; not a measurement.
{"series": "an adatom's exchange into the top layer, as the face changes (dopant: Mg; its sublattice: cation sites; crystal: GaN; cover: none)", "what_changes": "the face", "about": "These values are gathered from the members' own records, and the series may have further members that aren't given here. A pair of members is compared in the methods that have both. The methods disagree on it if two put it in opposite orders, each by more than any stated margin, and it's otherwise too close to tell if one is within that margin. Signs are counted likewise. A percentage is null where the mean size is within the margin. Agreement between methods doesn't show that they're right.", "quantities": [{"quantity": "the barrier from the lowest earlier minimum on the surface to the saddle, in eV", "methods_and_checks": ["Plane-wave PAW DFT on slabs in the DFT code, with no zero-point terms. A learned potential proposed the structures, r²SCAN+rVV10 converged them, and any other method is a single point on those. This sort of step hasn't been checked against measurements. Where 17 of our saddles' energies from the gas were set against experiments, mostly for small molecules on silicon and metals, r²SCAN+rVV10 was off by 0.38 eV on average (70% of their mean size), and too low in 16. On the same structures the error was 0.30 eV (55%) in rev-vdW-DF2, 0.28 eV (51%) in RPBE. RPBE has no dispersion term, so can put a state that dispersion binds, as it does a large adsorbed molecule, far too high. The methods' agreement is therefore also counted without it."], "members": [{"member": "(10-10)", "r²SCAN+rVV10": 0.67, "HSE06-D3(BJ)": 0.72, "rev-vdW-DF2": 0.69, "RPBE": 0.66, "ωB97M-V": 0.68}, {"member": "(11-20)", "r²SCAN+rVV10": 0.64, "HSE06-D3(BJ)": 0.71, "rev-vdW-DF2": 0.66, "RPBE": 0.56, "ωB97M-V": 0.67}], "agreement": {"margin": 0.03, "all methods but RPBE": {"on_each_member's_sign": {"agree": 2, "disagree": 0}, "on_each_pair's_order": {"agree": 0, "disagree": 0, "too_close_to_tell": 1}}, "all methods": {"on_each_member's_sign": {"agree": 2, "disagree": 0}, "on_each_pair's_order": {"agree": 0, "disagree": 0, "too_close_to_tell": 1}}, "HSE06-D3(BJ) against r²SCAN+rVV10": {"on_each_member's_sign": {"agree": 2, "disagree": 0}, "on_each_pair's_order": {"agree": 0, "disagree": 0, "too_close_to_tell": 1}, "mean_difference": 0.06, "mean_absolute_difference_as_percent_of_the_mean_size": 9.2, "mean_absolute_difference_in_changes_between_members_as_percent_of_their_mean_size": 66.7}, "rev-vdW-DF2 against r²SCAN+rVV10": {"on_each_member's_sign": {"agree": 2, "disagree": 0}, "on_each_pair's_order": {"agree": 0, "disagree": 0, "too_close_to_tell": 1}, "mean_difference": 0.02, "mean_absolute_difference_as_percent_of_the_mean_size": 3.1, "mean_absolute_difference_in_changes_between_members_as_percent_of_their_mean_size": 0.0}, "ωB97M-V against r²SCAN+rVV10": {"on_each_member's_sign": {"agree": 2, "disagree": 0}, "on_each_pair's_order": {"agree": 0, "disagree": 0, "too_close_to_tell": 1}, "mean_difference": 0.02, "mean_absolute_difference_as_percent_of_the_mean_size": 3.1, "mean_absolute_difference_in_changes_between_members_as_percent_of_their_mean_size": 66.7}, "RPBE against r²SCAN+rVV10": {"on_each_member's_sign": {"agree": 2, "disagree": 0}, "on_each_pair's_order": {"agree": 0, "disagree": 0, "too_close_to_tell": 1}, "mean_difference": -0.045, "mean_absolute_difference_as_percent_of_the_mean_size": 6.9, "mean_absolute_difference_in_changes_between_members_as_percent_of_their_mean_size": 233.3}}}, {"quantity": "the largest rise on the whole way from the reactants to the products, any desorption included, in eV", "methods_and_checks": ["Plane-wave PAW DFT on slabs in the DFT code, with no zero-point terms. A learned potential proposed the structures, r²SCAN+rVV10 converged them, and any other method is a single point on those. This sort of step hasn't been checked against measurements. Where 17 of our saddles' energies from the gas were set against experiments, mostly for small molecules on silicon and metals, r²SCAN+rVV10 was off by 0.38 eV on average (70% of their mean size), and too low in 16. On the same structures the error was 0.30 eV (55%) in rev-vdW-DF2, 0.28 eV (51%) in RPBE. RPBE has no dispersion term, so can put a state that dispersion binds, as it does a large adsorbed molecule, far too high. The methods' agreement is therefore also counted without it."], "members": [{"member": "(10-10)", "r²SCAN+rVV10": 0.67, "HSE06-D3(BJ)": 0.72, "rev-vdW-DF2": 0.69, "RPBE": 0.66, "ωB97M-V": 0.68}, {"member": "(11-20)", "r²SCAN+rVV10": 0.64, "HSE06-D3(BJ)": 0.71, "rev-vdW-DF2": 0.66, "RPBE": 0.56, "ωB97M-V": 0.67}], "agreement": {"margin": 0.03, "all methods but RPBE": {"on_each_member's_sign": {"agree": 2, "disagree": 0}, "on_each_pair's_order": {"agree": 0, "disagree": 0, "too_close_to_tell": 1}}, "all methods": {"on_each_member's_sign": {"agree": 2, "disagree": 0}, "on_each_pair's_order": {"agree": 0, "disagree": 0, "too_close_to_tell": 1}}, "HSE06-D3(BJ) against r²SCAN+rVV10": {"on_each_member's_sign": {"agree": 2, "disagree": 0}, "on_each_pair's_order": {"agree": 0, "disagree": 0, "too_close_to_tell": 1}, "mean_difference": 0.06, "mean_absolute_difference_as_percent_of_the_mean_size": 9.2, "mean_absolute_difference_in_changes_between_members_as_percent_of_their_mean_size": 66.7}, "rev-vdW-DF2 against r²SCAN+rVV10": {"on_each_member's_sign": {"agree": 2, "disagree": 0}, "on_each_pair's_order": {"agree": 0, "disagree": 0, "too_close_to_tell": 1}, "mean_difference": 0.02, "mean_absolute_difference_as_percent_of_the_mean_size": 3.1, "mean_absolute_difference_in_changes_between_members_as_percent_of_their_mean_size": 0.0}, "ωB97M-V against r²SCAN+rVV10": {"on_each_member's_sign": {"agree": 2, "disagree": 0}, "on_each_pair's_order": {"agree": 0, "disagree": 0, "too_close_to_tell": 1}, "mean_difference": 0.02, "mean_absolute_difference_as_percent_of_the_mean_size": 3.1, "mean_absolute_difference_in_changes_between_members_as_percent_of_their_mean_size": 66.7}, "RPBE against r²SCAN+rVV10": {"on_each_member's_sign": {"agree": 2, "disagree": 0}, "on_each_pair's_order": {"agree": 0, "disagree": 0, "too_close_to_tell": 1}, "mean_difference": -0.045, "mean_absolute_difference_as_percent_of_the_mean_size": 6.9, "mean_absolute_difference_in_changes_between_members_as_percent_of_their_mean_size": 233.3}}}, {"quantity": "the reaction energy, in eV", "methods_and_checks": ["Plane-wave PAW DFT on slabs in the DFT code, with no zero-point terms. A learned potential proposed the structures, r²SCAN+rVV10 converged them, and any other method is a single point on those. This sort of step hasn't been checked against measurements. Where 17 of our saddles' energies from the gas were set against experiments, mostly for small molecules on silicon and metals, r²SCAN+rVV10 was off by 0.38 eV on average (70% of their mean size), and too low in 16. On the same structures the error was 0.30 eV (55%) in rev-vdW-DF2, 0.28 eV (51%) in RPBE. RPBE has no dispersion term, so can put a state that dispersion binds, as it does a large adsorbed molecule, far too high. The methods' agreement is therefore also counted without it."], "members": [{"member": "(10-10)", "r²SCAN+rVV10": -0.97, "HSE06-D3(BJ)": -1.04, "rev-vdW-DF2": -0.99, "RPBE": -1.04, "ωB97M-V": -1.12}, {"member": "(11-20)", "r²SCAN+rVV10": -0.78, "HSE06-D3(BJ)": -0.74, "rev-vdW-DF2": -0.8, "RPBE": -0.86, "ωB97M-V": -0.83}], "agreement": {"margin": 0.03, "all methods but RPBE": {"on_each_member's_sign": {"agree": 2, "disagree": 0}, "on_each_pair's_order": {"agree": 1, "disagree": 0}}, "all methods": {"on_each_member's_sign": {"agree": 2, "disagree": 0}, "on_each_pair's_order": {"agree": 1, "disagree": 0}}, "HSE06-D3(BJ) against r²SCAN+rVV10": {"on_each_member's_sign": {"agree": 2, "disagree": 0}, "on_each_pair's_order": {"agree": 1, "disagree": 0}, "mean_difference": -0.015, "mean_absolute_difference_as_percent_of_the_mean_size": 6.3, "mean_absolute_difference_in_changes_between_members_as_percent_of_their_mean_size": 57.9}, "rev-vdW-DF2 against r²SCAN+rVV10": {"on_each_member's_sign": {"agree": 2, "disagree": 0}, "on_each_pair's_order": {"agree": 1, "disagree": 0}, "mean_difference": -0.02, "mean_absolute_difference_as_percent_of_the_mean_size": 2.3, "mean_absolute_difference_in_changes_between_members_as_percent_of_their_mean_size": 0.0}, "ωB97M-V against r²SCAN+rVV10": {"on_each_member's_sign": {"agree": 2, "disagree": 0}, "on_each_pair's_order": {"agree": 1, "disagree": 0}, "mean_difference": -0.1, "mean_absolute_difference_as_percent_of_the_mean_size": 11.4, "mean_absolute_difference_in_changes_between_members_as_percent_of_their_mean_size": 52.6}, "RPBE against r²SCAN+rVV10": {"on_each_member's_sign": {"agree": 2, "disagree": 0}, "on_each_pair's_order": {"agree": 1, "disagree": 0}, "mean_difference": -0.075, "mean_absolute_difference_as_percent_of_the_mean_size": 8.6, "mean_absolute_difference_in_changes_between_members_as_percent_of_their_mean_size": 5.3}}}]}